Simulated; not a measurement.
{"formula": "Mg2Ir", "space_group": "Cmcm", "property": "relaxed structure and formation energy", "method": {"name": "r²SCAN", "program": "our DFT code", "known_error": "On alloys and other crystals with few anions or none in our tests, it missed measured formation enthalpies by 0.05 eV per atom and volumes by 1.5% on average. Its competing phases and elements may have used any of our builds. Put on one zero, their energies agreed within 0.13 meV per atom in nine of ten, but about one magnetic run in fifty ended in another state."}, "notes": ["A learned potential took the relaxation's first steps, and DFT finished it. No distortion of lower symmetry was looked for, except any that an order of spins or orbitals brings, so the crystal may be unstable against one.", "The values with spin–orbit coupling rest on a further run, with no atom moved. All the others leave it out. In our tests on six compounds, our DFT code and VASP differed by 0.01 eV per atom on average in the coupling's effect on the formation energy.", "The hull is built from a list of measured and predicted phases of these elements, in the same method. Most of those were relaxed by a learned potential and then loosely by DFT, which in a few left the potential's cell as it was.", "In our tests the cohesive energies of 22 transition metals missed by 0.4 eV per atom on average, and a compound carries its elements' errors in proportion.", "The states at the Fermi level are averaged over about 0.1 eV.", "A label such as Mg1 counts that element's sites, in the structure's order.", "The formation energy is relative to hcp Mg and fcc Ir."], "structure": {"cell": {"a": 3.143, "b": 13.766, "c": 4.452}, "sites": [["Mg", "4c", 0, 0.0601, 0.25], ["Mg", "4c", 0, 0.7367, 0.25], ["Ir", "4c", 0, 0.3935, 0.25]], "relaxed_in": "r²SCAN", "before_relaxation": {"source": "a calculated one from the Open Quantum Materials Database", "space_group": "Cmcm", "cell": {"a": 3.126, "b": 13.966, "c": 4.485}, "sites": [["Mg", "4c", 0, 0.0584, 0.25], ["Mg", "4c", 0, 0.734, 0.25], ["Ir", "4c", 0, 0.3913, 0.25]]}}, "values": {"formation_energy_eV_per_atom": -0.347, "energy_above_hull_meV_per_atom": 20, "cohesive_energy_eV_per_atom": 3.86, "band_gap_eV": 0.0, "states_at_fermi_level_per_eV_per_atom": 0.27, "unenhanced_sommerfeld_coefficient_mJ_per_K2_per_mol_of_atoms": 0.63, "density_g_per_cm3": 8.3, "volume_Å3_per_atom": 16.05, "magnetic_order": "none", "formation_energy_with_spin_orbit_eV_per_atom": -0.327, "band_gap_with_spin_orbit_eV": 0.0, "states_at_fermi_level_with_spin_orbit_per_eV_per_atom": 0.28, "dimensions_of_bonding": 3, "is_polar": false, "nearest_neighbours_Å": {"Mg–Ir": 2.67, "Mg–Mg": 2.75}, "neighbours": {"Mg1": "6 Mg (2 at 2.77, 2 at 2.90 and 2 at 3.14 Å) and 6 Ir (2 at 2.78 and 4 at 2.80 Å)", "Mg2": "4 Ir (2 at 2.67 and 2 at 2.86 Å) and 8 Mg (4 at 2.75, 2 at 2.90 and 2 at 3.14 Å)", "Ir": "10 Mg at 2.67 to 2.86 Å and 2 Ir at 3.14 Å [anticuboctahedron]"}, "lowest_mixture_of_other_formulas": [{"formula": "Mg3Ir", "space_group": "P6_3cm", "share_of_atoms": 0.667, "formation_energy_eV_per_atom": -0.35, "structure_is_from": "the Materials Project"}, {"formula": "MgIr", "space_group": "Cmce", "share_of_atoms": 0.333, "formation_energy_eV_per_atom": -0.401, "structure_is_from": "the Materials Project"}], "energy_above_that_mixture_meV_per_atom": 20}, "notes_on_the_results": {"notes": ["Another structure of this formula, one built by analogy with a form of Mg₂Rh, in space group I4/mmm, lies 4 meV per atom below the crystal, which counts as a tie, and its volume is about 3% larger.", "The relaxed crystal is itself among the listed phases, one from OQMD.", "No lower state came from starting with parallel spins."]}, "run_times": {"relaxation_and_ground_state": ["The learned potential PET-MAD, first guess at the structure, which DFT may not use (6 atoms): 14 s on 4 vCPUs (AMD EPYC).", "Our DFT code, r²SCAN single point, 5 runs (6 atoms): from 8 s (360 k-points, light settings) to 13 s (972 k-points) on 4 vCPUs (AMD EPYC), summing to 54 s.", "Our DFT code, r²SCAN relaxation (6 atoms, 450 k-points, 5 steps): 19 s on 4 vCPUs (AMD EPYC).", "Our DFT code, r²SCAN relaxation (6 atoms, 972 k-points, 4 steps): 13 s on 16 vCPUs (AMD EPYC).", "Our DFT code, r²SCAN single point with band energies (6 atoms, 450 k-points, bands at 375 k-points): 6 s on 16 vCPUs (AMD EPYC).", "Our DFT code, r²SCAN single point with density of states (6 atoms, 288 k-points, 2,304-point k-mesh for the density of states): 18 s on 4 vCPUs (AMD EPYC).", "Our DFT code, r²SCAN+SOC single point with density of states (6 atoms, 288 k-points, 2,304-point k-mesh for the density of states): 16 s on 16 vCPUs (AMD EPYC).", "Together these used 16 vCPU-minutes."]}}